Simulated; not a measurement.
{"formula": "Sr3NiNb2O9", "space_group": "P-3m1", "property": "infrared spectrum", "method": {"name": "r²SCAN+U (U = 2.4 eV on Ni), from the harmonic vibrations at Γ and the Born charges, with those charges from Berry phases, and with the electronic permittivity in HSE06", "program": "dft", "known_error": "In our tests of r²SCAN on 200 measured infrared and Raman lines of 41 crystals, half of the frequencies were within 1.6% and nine in ten within 7%, soft ones worst, but no intensity was compared with a measurement; none of those tests was on a magnet."}, "notes": ["By symmetry, the optical modes are 4A1g + 5Eg, seen in Raman spectra alone; 7A2u + 9Eu, seen in infrared spectra alone; and 2A1u + A2g, seen in neither.", "Only a few kinds of bond are examined in naming a mode's motion, so it may also stretch others.", "The magnetic order has less symmetry than the atoms, and the modes are averaged over its domains, so any splitting that it causes is left out.", "The lines are at their harmonic, transverse frequencies. Stability away from Γ wasn't calculated. Intensities are areas, averaged over directions and for a mole of the formula as it's written. A relative one has the largest as 100, and is null where symmetry forbids the line. Brackets give the direction of the field that is absorbed. Only the main shares of the kinetic energy are given.", "The remaining notes are on the crystal's structure and ground state.", "In our tests on oxides of divalent Mn or Ni, the gap in r²SCAN with a U was mostly too narrow, by up to 1.8 eV.", "r²SCAN+U can choose the wrong magnetic order, or give one to a crystal that really has none."], "caution": "Some of these results are doubtful; see the notes after them.", "values": {"infrared_active_lines": 16, "strongest_line_cm-1": 247, "its_intensity_km_per_mol": 4049, "total_intensity_km_per_mol": 18418, "highest_polar_longitudinal_frequency_cm-1": 851, "lines": [{"frequency_cm-1": 20, "symmetry": "A1u", "relative_intensity": null, "raman_active": false, "kinetic_energy": "O 100%"}, {"frequency_cm-1": 24, "symmetry": "Eu (⊥ c)", "relative_intensity": 4, "raman_active": false, "kinetic_energy": "O 97%"}, {"frequency_cm-1": 37, "symmetry": "A2g", "relative_intensity": null, "raman_active": false, "kinetic_energy": "O 100%"}, {"frequency_cm-1": 83, "symmetry": "Eg", "relative_intensity": null, "raman_active": true, "kinetic_energy": "O 66%, Sr 19%, Nb 15%"}, {"frequency_cm-1": 91, "symmetry": "A2u (∥ c)", "relative_intensity": 2, "raman_active": false, "kinetic_energy": "Sr 94%"}, {"frequency_cm-1": 98, "symmetry": "Eg", "relative_intensity": null, "raman_active": true, "kinetic_energy": "Sr 78%, O 21%"}, {"frequency_cm-1": 99, "symmetry": "Eu (⊥ c)", "relative_intensity": 42, "raman_active": false, "kinetic_energy": "Sr 60%, O 28%"}, {"frequency_cm-1": 101, "symmetry": "A1g", "relative_intensity": null, "raman_active": true, "kinetic_energy": "Sr 94%"}, {"frequency_cm-1": 104, "symmetry": "A2u (∥ c)", "relative_intensity": 20, "raman_active": false, "kinetic_energy": "Sr 57%, O 28%"}, {"frequency_cm-1": 108, "symmetry": "Eu (⊥ c)", "relative_intensity": 13, "raman_active": false, "kinetic_energy": "Sr 91%"}, {"frequency_cm-1": 212, "symmetry": "Eu (⊥ c)", "relative_intensity": 30, "raman_active": false, "kinetic_energy": "O 87%"}, {"frequency_cm-1": 217, "symmetry": "A1u", "relative_intensity": null, "raman_active": false, "kinetic_energy": "O 100%"}, {"frequency_cm-1": 247, "symmetry": "Eu (⊥ c)", "relative_intensity": 100, "raman_active": false, "kinetic_energy": "O 62%, Nb 22%"}, {"frequency_cm-1": 260, "symmetry": "A2u (∥ c)", "relative_intensity": 16, "raman_active": false, "kinetic_energy": "Ni 80%, O 18%"}, {"frequency_cm-1": 270, "symmetry": "Eu (⊥ c)", "relative_intensity": 1, "raman_active": false, "kinetic_energy": "Ni 69%, Nb 25%"}, {"frequency_cm-1": 281, "symmetry": "A1g", "relative_intensity": null, "raman_active": true, "kinetic_energy": "Nb 70%, O 26%"}, {"frequency_cm-1": 292, "symmetry": "Eg", "relative_intensity": null, "raman_active": true, "kinetic_energy": "Nb 63%, O 35%"}, {"frequency_cm-1": 303, "symmetry": "A2u (∥ c)", "relative_intensity": 39, "raman_active": false, "kinetic_energy": "Nb 49%, O 42%"}, {"frequency_cm-1": 381, "symmetry": "Eg", "relative_intensity": null, "raman_active": true, "kinetic_energy": "O 85%"}, {"frequency_cm-1": 405, "symmetry": "Eu (⊥ c)", "relative_intensity": 0, "raman_active": false, "kinetic_energy": "O 98%"}, {"frequency_cm-1": 427, "symmetry": "A2u (∥ c)", "relative_intensity": 0, "raman_active": false, "kinetic_energy": "O 95%"}, {"frequency_cm-1": 432, "symmetry": "A1g", "relative_intensity": null, "raman_active": true, "kinetic_energy": "O 79%, Nb 19%"}, {"frequency_cm-1": 553, "symmetry": "Eu (⊥ c)", "relative_intensity": 56, "raman_active": false, "kinetic_energy": "O 100%", "motion": "stretches Nb–O"}, {"frequency_cm-1": 617, "symmetry": "A2u (∥ c)", "relative_intensity": 65, "raman_active": false, "kinetic_energy": "O 94%", "motion": "stretches Nb–O"}, {"frequency_cm-1": 638, "symmetry": "Eg", "relative_intensity": null, "raman_active": true, "kinetic_energy": "O 92%", "motion": "stretches Nb–O and Ni–O"}, {"frequency_cm-1": 671, "symmetry": "Eu (⊥ c)", "relative_intensity": 67, "raman_active": false, "kinetic_energy": "O 94%", "motion": "stretches Nb–O and Ni–O"}, {"frequency_cm-1": 844, "symmetry": "A1g", "relative_intensity": null, "raman_active": true, "kinetic_energy": "O 95%", "motion": "stretches Nb–O and Ni–O"}, {"frequency_cm-1": 851, "symmetry": "A2u (∥ c)", "relative_intensity": 0, "raman_active": false, "kinetic_energy": "O 99%", "motion": "stretches Nb–O"}]}, "structure": {"cell": {"a": 5.646, "c": 6.94}, "sites": [["Sr", "1a", 0, 0, 0], ["Sr", "2d", "1/3", "2/3", 0.3356], ["Ni", "1b", 0, 0, 0.5], ["Nb", "2d", "1/3", "2/3", 0.8194], ["O", "3e", 0.5, 0, 0], ["O", "6i", 0.1688, 0.8312, 0.6715]], "relaxed_in": "r²SCAN+U (U = 2.4 eV on Ni)", "starting_structure": "a calculated one, made by putting other elements into a structure from the Materials Project or the Crystallography Open Database and relaxing it with the learned potential PET-OMat"}, "ground_state": {"method": "r²SCAN+U", "program": "dft", "energy_above_hull_meV_per_atom": 0, "magnetic_order": "antiferromagnetic"}, "notes_on_the_results": {"notes": ["Those differ slightly, which adds to the error of any difference between the runs, and can by itself fail a check.", "The field's k-mesh was a little too coarse. So HSE06's response is corrected by half of the change that PBEsol+U shows from that mesh to a converged one, since HSE06's electronic permittivity changed by about that share in our tests. Uncorrected, the mean electronic permittivity is 4.31. In our tests HSE06's electronic permittivity was 5% below the measured one in MnO, and 7 to 25% below PBEsol+U's in four oxides.", "The Born charges, as means over directions and each element's atoms, are 2.57 for Sr, 2.42 for Ni, 6.87 for Nb and −2.65 for O. A line's dipole needn't follow from the mean Born charges, since their principal values run from −5.42 to −1.71 for O.", "The polar mode at 24 cm⁻¹ is so soft that a small error in the forces would move it far.", "The lowest vibration at Γ, at 20 cm⁻¹, is too near zero to tell whether the crystal would distort."]}, "run_times": {"this_property": ["r²SCAN+U finite-difference Γ-point phonons with their ground state (30 atoms, 24 k-points, spin-polarised): 5.8 min on 16 vCPUs (AMD EPYC).", "r²SCAN+U single point with Berry-phase polarisation, 28 runs (30 atoms, 48 k-points, spin-polarised): 11 to 48 s each on 16 vCPUs (AMD EPYC), summing to 16 min.", "HSE06 single point (30 atoms, 8 k-points, spin-polarised): 26 s on 16 vCPUs (AMD EPYC).", "HSE06 DFPT permittivity and Born charges with their ground state (30 atoms, 8 k-points, spin-polarised): 18 min on 32 vCPUs (AMD EPYC).", "PBEsol+U single point (30 atoms, 24 k-points, spin-polarised): 22 s on 4 vCPUs (AMD EPYC).", "PBEsol+U single point (30 atoms, 96 k-points, spin-polarised): 20 s on 16 vCPUs (AMD EPYC).", "PBEsol+U single point with band energies, 2 runs (30 atoms, 96 k-points, spin-polarised): 24 s (bands at 26 k-points) and 37 s (bands at 69 k-points) on 16 vCPUs (AMD EPYC).", "PBEsol+U DFPT permittivity and Born charges with their ground state (30 atoms, 8 k-points, spin-polarised): 1.8 min on 16 vCPUs (AMD EPYC).", "PBEsol+U DFPT permittivity and Born charges with their ground state (30 atoms, 24 k-points, further k-points of its own for the field's response, spin-polarised): 61 s on 16 vCPUs (AMD EPYC).", "Together these used 17 vCPU-hours."]}}